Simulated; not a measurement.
{"formula": "Ca4Al6PoO12", "space_group": "I-43m", "property": "relaxed structure and formation energy", "method": {"name": "r²SCAN", "program": "our DFT code", "known_error": "On oxides and halides in our tests, it missed measured formation enthalpies by 0.07 eV per atom and volumes by 1% on average."}, "notes": ["A learned potential took the relaxation's first steps, and DFT finished it. No distortion of lower symmetry was looked for, except any that an order of spins or orbitals brings, so the crystal may be unstable against one.", "The values with spin–orbit coupling rest on a further run, with no atom moved. All the others leave it out. In our tests on six compounds, our DFT code and VASP differed by 0.01 eV per atom on average in the coupling's effect on the formation energy.", "The hull is built from a list of measured and predicted phases of these elements, in the same method. Most of those were relaxed by a learned potential and then loosely by DFT, which in a few left the potential's cell as it was.", "Without spin–orbit coupling, which lowers free atoms of Tl, Pb, Bi and Po, the cohesive energy is too high.", "The density takes Po's mass number as 209.", "Our list of phases has no other structure of this formula, so none was compared.", "Nearly all the compounds of Po from which the hull is built are copies of like elements' compounds, so a missing competing phase is likelier than usual.", "Polonium has no stable isotope, so this crystal is radioactive.", "Without spin–orbit coupling, the gap in r²SCAN of a compound of Pb, Bi or Po can be far wider than the real one, as it is in PbTe and Bi₂Te₃.", "With spin–orbit coupling a gap in r²SCAN is usually too narrow, so it needn't be nearer the real one than the gap without."], "values": {"formation_energy_eV_per_atom": -3.189, "energy_above_hull_meV_per_atom": 0, "cohesive_energy_eV_per_atom": 6.06, "band_gap_eV": 3.24, "gap_is_direct": true, "least_direct_gap_eV": 3.24, "density_g_per_cm3": 3.1, "volume_Å3_per_atom": 16.86, "magnetic_order": "none", "formation_energy_with_spin_orbit_eV_per_atom": -3.178, "band_gap_with_spin_orbit_eV": 2.71, "least_direct_gap_with_spin_orbit_eV": 2.71, "dimensions_of_bonding": 3, "is_polar": false, "nearest_neighbours_Å": {"Al–O": 1.75, "Ca–O": 2.29, "Ca–Po": 3.2}, "neighbours": {"Ca": "6 O (3 at 2.29 and 3 at 3.07 Å) and 1 Po at 3.20 Å", "Al": "4 O at 1.75 Å [AlO₄ tetrahedron, angles 106 to 118°]", "Po": "4 Ca at 3.20 Å [tetrahedron]", "O": "2 Al at 1.75 Å (136° apart) and 2 Ca at 2.29 and 3.07 Å"}, "shortest_distances_of_other_pairs_Å": {"Al–Al": 3.25, "Ca–Al": 3.34}, "lowest_mixture_of_other_formulas": [{"formula": "CaAl2O4", "space_group": "P2_1/m", "share_of_atoms": 0.913, "formation_energy_eV_per_atom": -3.327, "structure_is_from": "the Materials Project"}, {"formula": "CaPo", "space_group": "Fm-3m", "share_of_atoms": 0.087, "formation_energy_eV_per_atom": -1.641, "structure_is_by_analogy": true}], "energy_above_that_mixture_meV_per_atom": -9}, "structure": {"cell": {"a": 9.187}, "sites": [["Ca", "8c", 0.2013, 0.2013, 0.2013], ["Al", "12d", 0.25, 0.5, 0], ["Po", "2a", 0, 0, 0], ["O", "24g", 0.1513, 0.1513, 0.4399]], "relaxed_in": "r²SCAN", "before_relaxation": {"source": "a guess, made by putting other elements into another crystal's structure, with its cell estimated from like compounds, by learned potentials and a fit to DFT's volumes", "space_group": "I-43m", "cell": {"a": 9.178}, "sites": [["Ca", "8c", 0.1997, 0.1997, 0.1997], ["Al", "12d", 0.25, 0.5, 0], ["Po", "2a", 0, 0, 0], ["O", "24g", 0.1519, 0.1519, 0.4398]]}}, "notes_on_the_results": {"notes": ["Through its 6 O, Ca shares edges with 6 Al, and corners with 6 Ca (Ca–O–Ca 125°). Through its 4 O, Al shares edges with 4 Ca, and corners with 4 Al (Al–O–Al 136°). That count leaves out Po.", "The formation energy is relative to fcc Ca, fcc Al, simple cubic Po and O₂ molecules.", "The relaxed crystal is itself among the listed phases, one built by analogy with a form of Ca₄Al₆O₁₂Te.", "No moments survive from a start with parallel spins.", "The band gap is direct, at Γ. The valence bands are as high at N, to within 0.01 eV."]}, "run_times": {"relaxation_and_ground_state": ["The learned potential PET-MAD, first guess at the structure, which DFT may not use (23 atoms): 13 s on 4 vCPUs (AMD EPYC).", "Our DFT code, r²SCAN single point, 3 runs (23 atoms): from 12 s (3×3×3 k-mesh) to 33 s (3×3×3 k-mesh, spin-polarised) on 4 vCPUs (Intel Xeon), summing to 63 s.", "Our DFT code, r²SCAN relaxation (23 atoms, 3×3×3 k-mesh, 6 steps): 35 s on 4 vCPUs (Intel Xeon).", "Our DFT code, r²SCAN single point with band energies, 2 runs (23 atoms, 3×3×3 k-mesh): 14 s (bands at 7 k-points) and 21 s (bands at 20 k-points) on 4 vCPUs (AMD EPYC).", "Our DFT code, r²SCAN+SOC single point with band energies, 2 runs (23 atoms, 3×3×3 k-mesh): 61 s (bands at 8 k-points) and 3.0 min (with a search for the band edges over many further k-points) on 16 vCPUs (Intel Xeon).", "Together these used 75 vCPU-minutes."]}}